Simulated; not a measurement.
{"formula": "Cs8H5F3", "space_group": "R-3m", "property": "Bader charges", "method": {"name": "r²SCAN+rVV10, with Bader's analysis of the density", "program": "our DFT code", "known_error": "In our tests on over 100 crystals, our DFT code's and VASP's mean charges of an element differed by 0.01 e in the median, and by about 0.3 e at most, in perchlorates, where our DFT code's match a calculation with all the electrons."}, "notes": ["A Bader charge is not an oxidation state: in a salt it's usually smaller, and in an alloy it also counts how the atoms share the space.", "Our own script averages the atoms' charges, and gives any maximum of the density on a bond between two like atoms of a non-metal or metalloid to those atoms.", "The remaining notes are on the crystal's structure and ground state.", "The gap in r²SCAN+rVV10 is typically 20 to 30% too narrow, by our tests."], "values": {"mean_charges_e": {"Cs": 0.81, "H": -0.76, "F": -0.89}, "mean_basin_volumes_Å3": {"Cs": 39.3, "H": 18.8, "F": 18.1}}, "structure": {"cell": {"a": 8.669, "c": 21.319}, "sites": [["Cs", "6c", 0, 0, 0.2544], ["Cs", "18h", 0.163, 0.837, 0.5869], ["H", "3a", 0, 0, 0], ["H", "3b", 0, 0, 0.5], ["H", "9d", 0.5, 0, 0.5], ["F", "9e", 0.5, 0, 0]], "relaxed_in": "r²SCAN+rVV10", "starting_structure": "a calculated one from the Alexandria database"}, "ground_state": {"method": "r²SCAN+rVV10", "program": "our DFT code", "energy_above_hull_meV_per_atom": 8, "magnetic_order": "none"}, "run_times": {"this_property": ["Our DFT code, r²SCAN+rVV10 single point with Bader charges (16 atoms, 108 k-points): 38 s on 4 vCPUs (Intel Xeon)."]}}